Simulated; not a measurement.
{"material": "Pb(001) on YOF(0001) (rhombohedral oxyfluoride structure)", "family": "metal films on oxides and halides", "design": {"metal": "Pb(001)", "substrate": "YOF(0001)"}, "interface": "Pb(001) on YOF(0001) (rhombohedral oxyfluoride structure)", "metal_structure": "fcc", "model": "A clean film on a clean face, at 0 K. It is strained to a common cell with at least six of its atoms to a layer, and never to a smaller one or a multiple of that, even where the two lattices match, so it usually meets the face at many different sites. The work of adhesion is the work to part them, or twice the metal's surface energy if that is less. The contact angle follows from it by the Young–Dupré equation.", "method": "r²SCAN+rVV10 with PAW, in the DFT code. The learned potential PET-MAD searched for the face's reconstruction and the film's placing, and DFT relaxed the lowest that it found, with the ceramic's lower half held and the film's outer layers rigid. There is no dipole correction. Each material's crystal, the ceramic's surface energy and the metal's were calculated once beforehand, and aren't among this design's timed runs. The crystals are from the DFT code, and a surface energy whose method isn't given above is from the DFT code.", "check_against_measurements": {"summary": "The work of adhesion was compared with published wetting, mostly read at second hand (Harding 1970, Ogino 1973, Li 1992, Gladkikh 2015, and others). Nearly all is of liquid drops, whose works were divided by 0.78, the median ratio of the liquids' measured tensions to the calculated surface energies. On 46 pairs, changes were 0.73 J/m² off, against 0.84 for predicting none, but changes of substrate alone were no better than predicting none, and Fe, Co and Ni on silica came out about 1 J/m² too low. So the least change is supported only for a change of metal. A single contact angle, fitted to all pairs, does better, at 0.60. Pairs that reacted in the laboratory were left out, though some are allowed here, such as Ti on MgO. The angle was not scored, and the height and the barrier are unchecked. Three pairs that were found later, on Y₂O₃ and BaTiO₃, were missed by 0.4 to 0.6 J/m², and leave those figures nearly as they are. Only 16 of the listed crystals were compared, so the rest are unchecked, as are films of Sb, Bi and compounds.", "properties": {"work of adhesion": {"bar": "missed, with an error in a change of 0.73 J/m² where at most 0.45 was allowed, and 73% of signs right where 80% were needed", "least_change_taken_as_resolved": "0.8 J/m²"}}, "failed": {"a work of adhesion's change between two substrates": "an error in a change of 0.68 J/m², against a bar of 0.45 and 0.60 for predicting no change"}}, "known_limit": "The work to part is the strained film's, while the metal's surface energy is the unstrained one. The contact angle, the cap on the work of adhesion and any interface energy therefore mix the two, and may be biased where the strain changes the film's area by over 5%, as it does in this cell. The size of that bias wasn't calculated.", "work_of_adhesion_J_per_m2": 0.3, "work_to_part_J_per_m2": 0.3, "work_to_part_before_sides_relax_J_per_m2": 0.3, "work_to_part_by_PET_MAD_J_per_m2": 0.2, "given_back_as_sides_relax_J_per_m2": {"film": 0.0, "ceramic": 0.0}, "contact_angle_degrees": null, "metal_surface_energy_J_per_m2": 0.47, "ceramic_surface_energy_mean_of_both_faces_J_per_m2": 0.68, "first_layer_above_highest_ceramic_atom_angstrom": 3.02, "first_layer_to_nearest_ceramic_atom": {"Pb–F": {"least_angstrom": 3.03, "mean_angstrom": 3.23, "film_atoms": 10, "film_atoms_near_the_least": 7, "near_means_within_angstrom": 0.35}, "Pb–Y": {"least_angstrom": 4.3, "mean_angstrom": 4.4, "film_atoms": 10, "film_atoms_near_the_least": 10, "near_means_within_angstrom": 0.35}, "Pb–O": {"least_angstrom": 4.7, "mean_angstrom": 4.82, "film_atoms": 10, "film_atoms_near_the_least": 9, "near_means_within_angstrom": 0.35}}, "in_the_top_angstrom_of_a_cell_of_the_bare_face": "1 F", "area_angstrom2": 111.7, "film_principal_strains": [-0.0273, -0.064], "angle_as_laid_between_film_shortest_in_plane_bond_and_face_shortest_repeat_degrees": 0.0, "k_mesh": [4, 2, 1], "electron_barrier_with_HSE06_edges_eV": 2.64, "ceramic_HSE06_gap_on_its_mesh_eV": 6.66, "barrier_range_over_the_middle_atoms_eV": 0.09, "barrier_definition": "The bulk's HSE06 conduction edge, lined up on the electrostatic potential at the slab's middle atoms, less the slab's r²SCAN+rVV10 Fermi level. The range is the span of those atoms' line-ups. That span is between single sites of a thin, relaxed slab, and isn't the mean's error. In 173 test designs the innermost atoms alone moved the mean by at most about 0.25 eV.", "crystals": ["YOF is indexed in R-3m, with a = 3.786 Å, c = 18.834 Å, as DFT relaxed it. It started from the Crystallography Open Database's entry 2106385, which PET-MAD relaxed first."], "structure_relaxed_by_PET_MAD": {"cell_angstrom": [[5.679, 3.279, 0.0], [-5.679, 16.394, 0.0], [0.0, 0.0, 33.356]], "elements": ["F", "F", "F", "F", "F", "F", "F", "F", "F", "Y", "Y", "Y", "Y", "Y", "Y", "Y", "Y", "Y", "O", "O", "O", "O", "O", "O", "O", "O", "O", "O", "O", "O", "O", "O", "O", "O", "O", "O", "Y", "Y", "Y", "Y", "Y", "Y", "Y", "Y", "Y", "F", "F", "F", "F", "F", "F", "F", "F", "F", "F", "F", "F", "F", "F", "F", "F", "F", "F", "Y", "Y", "Y", "Y", "Y", "Y", "Y", "Y", "Y", "O", "O", "O", "O", "O", "O", "O", "O", "O", "O", "O", "O", "O", "O", "O", "O", "O", "O", "Y", "Y", "Y", "Y", "Y", "Y", "Y", "Y", "Y", "F", "F", "F", "F", "F", "F", "F", "F", "F", "Pb", "Pb", "Pb", "Pb", "Pb", "Pb", "Pb", "Pb", "Pb", "Pb", "Pb", "Pb", "Pb", "Pb", "Pb", "Pb", "Pb", "Pb", "Pb", "Pb", "Pb", "Pb", "Pb", "Pb", "Pb", "Pb", "Pb", "Pb", "Pb", "Pb", "Pb", "Pb", "Pb", "Pb", "Pb", "Pb", "Pb", "Pb", "Pb", "Pb"], "positions_angstrom": [[-3.787, 13.114, 5.5], [-1.894, 16.393, 5.5], [-1.894, 9.835, 5.5], [-0.001, 13.114, 5.5], [-0.001, 6.556, 5.5], [1.892, 9.835, 5.5], [-0.001, 19.671, 5.5], [1.892, 3.278, 5.5], [3.785, 6.556, 5.5], [-1.894, 14.207, 6.562], [-0.0, 17.486, 6.562], [-0.0, 10.928, 6.562], [1.892, 14.207, 6.562], [1.892, 7.649, 6.562], [-1.894, 7.649, 6.562], [-3.786, 17.486, 6.562], [3.786, 4.37, 6.562], [-0.0, 4.37, 6.562], [-0.001, 15.3, 7.126], [-3.787, 15.3, 7.126], [1.892, 12.021, 7.126], [-1.894, 12.021, 7.126], [3.785, 8.742, 7.126], [-0.001, 8.742, 7.126], [-1.894, 18.579, 7.126], [-0.001, 2.185, 7.126], [1.892, 5.464, 7.126], [-1.893, 14.207, 8.813], [-0.0, 17.486, 8.813], [-0.0, 10.928, 8.813], [1.893, 14.207, 8.813], [1.893, 7.65, 8.813], [-1.893, 7.65, 8.813], [-3.786, 17.486, 8.813], [3.786, 4.371, 8.813], [-0.0, 4.371, 8.813], [-0.0, 15.3, 9.375], [-3.786, 15.3, 9.375], [1.893, 12.021, 9.375], [-1.893, 12.021, 9.375], [3.786, 8.743, 9.375], [-0.0, 8.743, 9.375], [-1.893, 18.579, 9.375], [-0.0, 2.185, 9.375], [1.893, 5.464, 9.375], [-3.786, 13.115, 10.426], [-1.893, 16.394, 10.426], [-1.893, 9.836, 10.426], [-0.0, 13.115, 10.426], [-0.0, 6.558, 10.426], [1.893, 9.836, 10.426], [0.0, 0.0, 10.426], [1.893, 3.279, 10.426], [3.786, 6.558, 10.426], [0.0, 15.303, 11.84], [-3.787, 15.301, 11.842], [1.892, 12.024, 11.84], [-1.894, 12.023, 11.841], [-1.895, 5.465, 11.84], [-0.001, 8.743, 11.84], [3.787, 2.186, 11.84], [-0.001, 2.186, 11.841], [1.893, 5.464, 11.84], [-3.788, 13.116, 12.858], [-1.894, 16.394, 12.855], [-1.896, 9.838, 12.856], [-0.001, 13.114, 12.855], [-0.004, 6.559, 12.855], [1.891, 9.834, 12.855], [-0.001, 19.673, 12.858], [1.89, 3.28, 12.855], [3.785, 6.556, 12.856], [-1.892, 14.208, 13.442], [-0.002, 17.486, 13.446], [-0.0, 10.926, 13.441], [1.89, 14.209, 13.444], [1.892, 7.647, 13.441], [-1.897, 7.652, 13.441], [-3.786, 17.488, 13.441], [3.784, 4.369, 13.444], [-0.003, 4.374, 13.441], [-3.783, 13.118, 15.151], [-1.898, 16.391, 15.144], [-1.895, 9.839, 15.147], [-0.002, 13.109, 15.144], [-0.006, 6.561, 15.145], [1.893, 9.83, 15.144], [0.004, 19.674, 15.15], [1.886, 3.28, 15.144], [3.787, 6.555, 15.147], [-1.889, 14.208, 15.678], [-0.006, 17.484, 15.682], [0.002, 10.925, 15.677], [1.886, 14.207, 15.68], [1.891, 7.645, 15.678], [-1.899, 7.652, 15.678], [-3.784, 17.491, 15.677], [3.781, 4.367, 15.68], [-0.003, 4.376, 15.677], [-0.004, 15.295, 16.81], [-3.782, 15.305, 16.851], [1.893, 12.01, 16.825], [-1.891, 12.024, 16.848], [3.787, 8.737, 16.839], [-0.005, 8.749, 16.838], [-1.901, 18.58, 16.81], [0.001, 2.189, 16.848], [1.882, 5.471, 16.824], [2.216, 10.966, 19.792], [5.115, 12.507, 19.765], [3.409, 15.477, 19.752], [1.695, 18.461, 19.755], [-0.031, 21.44, 19.752], [-1.754, 24.404, 19.764], [0.527, 13.902, 19.831], [-1.15, 16.824, 19.851], [2.839, 23.017, 19.831], [1.141, 25.946, 19.793], [1.671, 8.615, 22.303], [4.516, 10.244, 22.303], [2.815, 13.195, 22.311], [1.113, 16.151, 22.326], [-0.593, 19.109, 22.326], [-2.302, 22.061, 22.311], [5.649, 14.842, 22.315], [3.949, 17.792, 22.332], [2.246, 20.743, 22.332], [0.542, 23.691, 22.316], [2.246, 10.922, 25.38], [5.086, 12.561, 25.38], [3.382, 15.512, 25.38], [1.679, 18.463, 25.38], [-0.025, 21.414, 25.38], [-1.729, 24.365, 25.38], [0.543, 13.873, 25.38], [-1.161, 16.824, 25.38], [2.814, 23.053, 25.38], [1.111, 26.004, 25.38], [1.679, 8.627, 27.856], [4.518, 10.266, 27.856], [2.814, 13.217, 27.856], [1.111, 16.168, 27.856], [-0.593, 19.119, 27.856], [-2.297, 22.07, 27.856], [5.654, 14.856, 27.856], [3.95, 17.807, 27.856], [2.246, 20.758, 27.856], [0.543, 23.709, 27.856]]}, "structure_relaxed_by_DFT": {"cell_angstrom": [[5.679, 3.279, 0.0], [-5.679, 16.394, 0.0], [0.0, 0.0, 33.356]], "elements": ["F", "F", "F", "F", "F", "F", "F", "F", "F", "Y", "Y", "Y", "Y", "Y", "Y", "Y", "Y", "Y", "O", "O", "O", "O", "O", "O", "O", "O", "O", "O", "O", "O", "O", "O", "O", "O", "O", "O", "Y", "Y", "Y", "Y", "Y", "Y", "Y", "Y", "Y", "F", "F", "F", "F", "F", "F", "F", "F", "F", "F", "F", "F", "F", "F", "F", "F", "F", "F", "Y", "Y", "Y", "Y", "Y", "Y", "Y", "Y", "Y", "O", "O", "O", "O", "O", "O", "O", "O", "O", "O", "O", "O", "O", "O", "O", "O", "O", "O", "Y", "Y", "Y", "Y", "Y", "Y", "Y", "Y", "Y", "F", "F", "F", "F", "F", "F", "F", "F", "F", "Pb", "Pb", "Pb", "Pb", "Pb", "Pb", "Pb", "Pb", "Pb", "Pb", "Pb", "Pb", "Pb", "Pb", "Pb", "Pb", "Pb", "Pb", "Pb", "Pb", "Pb", "Pb", "Pb", "Pb", "Pb", "Pb", "Pb", "Pb", "Pb", "Pb", "Pb", "Pb", "Pb", "Pb", "Pb", "Pb", "Pb", "Pb", "Pb", "Pb"], "positions_angstrom": [[-3.787, 13.114, 5.5], [-1.894, 16.393, 5.5], [-1.894, 9.835, 5.5], [-0.001, 13.114, 5.5], [-0.001, 6.556, 5.5], [1.892, 9.835, 5.5], [-0.001, 19.671, 5.5], [1.892, 3.278, 5.5], [3.785, 6.556, 5.5], [-1.894, 14.207, 6.562], [-0.0, 17.486, 6.562], [-0.0, 10.928, 6.562], [1.892, 14.207, 6.562], [1.892, 7.649, 6.562], [-1.894, 7.649, 6.562], [-3.786, 17.486, 6.562], [3.786, 4.37, 6.562], [-0.0, 4.37, 6.562], [-0.001, 15.3, 7.126], [-3.787, 15.3, 7.126], [1.892, 12.021, 7.126], [-1.894, 12.021, 7.126], [3.785, 8.742, 7.126], [-0.001, 8.742, 7.126], [-1.894, 18.579, 7.126], [-0.001, 2.185, 7.126], [1.892, 5.464, 7.126], [-1.893, 14.207, 8.813], [-0.0, 17.486, 8.813], [-0.0, 10.928, 8.813], [1.893, 14.207, 8.813], [1.893, 7.65, 8.813], [-1.893, 7.65, 8.813], [-3.786, 17.486, 8.813], [3.786, 4.371, 8.813], [-0.0, 4.371, 8.813], [-0.0, 15.3, 9.375], [-3.786, 15.3, 9.375], [1.893, 12.021, 9.375], [-1.893, 12.021, 9.375], [3.786, 8.743, 9.375], [-0.0, 8.743, 9.375], [-1.893, 18.579, 9.375], [-0.0, 2.185, 9.375], [1.893, 5.464, 9.375], [-3.786, 13.115, 10.426], [-1.893, 16.394, 10.426], [-1.893, 9.836, 10.426], [0.0, 13.115, 10.426], [0.0, 6.558, 10.426], [1.893, 9.836, 10.426], [0.0, 0.0, 10.426], [1.893, 3.279, 10.426], [3.786, 6.558, 10.426], [0.003, 15.303, 11.792], [-3.783, 15.302, 11.792], [1.896, 12.024, 11.792], [-1.89, 12.024, 11.792], [-1.89, 5.466, 11.792], [0.003, 8.745, 11.792], [3.79, 2.188, 11.792], [0.003, 2.187, 11.792], [1.897, 5.466, 11.792], [-3.782, 13.118, 12.838], [-1.888, 16.396, 12.835], [-1.888, 9.839, 12.837], [0.005, 13.118, 12.835], [0.005, 6.561, 12.835], [1.898, 9.839, 12.836], [0.005, 19.675, 12.838], [1.898, 3.282, 12.835], [3.791, 6.56, 12.837], [-1.888, 14.211, 13.398], [0.005, 17.489, 13.4], [0.005, 10.932, 13.398], [1.898, 14.211, 13.399], [1.898, 7.653, 13.398], [-1.888, 7.654, 13.398], [-3.781, 17.489, 13.398], [3.791, 4.374, 13.399], [0.005, 4.375, 13.397], [-3.779, 13.118, 15.087], [-1.886, 16.397, 15.081], [-1.886, 9.84, 15.084], [0.006, 13.119, 15.081], [0.007, 6.561, 15.081], [1.9, 9.841, 15.082], [0.007, 19.676, 15.087], [1.9, 3.282, 15.08], [3.793, 6.562, 15.084], [-1.883, 14.213, 15.644], [0.004, 17.489, 15.65], [0.009, 10.933, 15.644], [1.898, 14.21, 15.649], [1.9, 7.654, 15.646], [-1.887, 7.654, 15.646], [-3.777, 17.492, 15.644], [3.79, 4.375, 15.648], [0.008, 4.377, 15.644], [0.003, 15.304, 16.699], [-3.772, 15.309, 16.693], [1.896, 12.03, 16.695], [-1.878, 12.025, 16.692], [3.792, 8.755, 16.692], [0.014, 8.743, 16.692], [-1.888, 18.58, 16.698], [0.01, 2.197, 16.691], [1.903, 5.463, 16.693], [2.215, 10.884, 19.719], [5.04, 12.546, 19.712], [3.333, 15.487, 19.704], [1.63, 18.426, 19.702], [-0.064, 21.371, 19.713], [-1.759, 24.323, 19.719], [0.501, 13.838, 19.716], [-1.211, 16.791, 19.71], [2.765, 23.028, 19.729], [1.064, 25.988, 19.728], [1.628, 8.613, 22.206], [4.484, 10.222, 22.21], [2.774, 13.173, 22.198], [1.059, 16.125, 22.19], [-0.648, 19.081, 22.193], [-2.348, 22.047, 22.202], [5.602, 14.84, 22.21], [3.898, 17.779, 22.214], [2.2, 20.718, 22.219], [0.506, 23.665, 22.22], [2.213, 10.897, 25.104], [5.053, 12.536, 25.104], [3.349, 15.487, 25.104], [1.645, 18.438, 25.104], [-0.058, 21.389, 25.104], [-1.762, 24.34, 25.104], [0.509, 13.848, 25.104], [-1.194, 16.799, 25.104], [2.781, 23.028, 25.104], [1.077, 25.979, 25.104], [1.645, 8.602, 27.581], [4.485, 10.241, 27.581], [2.781, 13.192, 27.581], [1.077, 16.143, 27.581], [-0.626, 19.094, 27.581], [-2.33, 22.045, 27.581], [5.62, 14.831, 27.581], [3.917, 17.782, 27.581], [2.213, 20.733, 27.581], [0.509, 23.684, 27.581]]}, "notes_on_the_results": {"why_null": "Values of contact_angle_degrees that aren't known to be sound are left out."}, "run_times": ["search of a film's placings with PET-MAD (148 atoms): 64 s on 16 vCPUs (AMD EPYC).", "r²SCAN+rVV10 relaxation of a slab, 5 runs (40 to 148 atoms): 30 to 472 s each on 16 vCPUs (AMD EPYC).", "r²SCAN+rVV10 relaxation of a joined cell (148 atoms): 510 s on 32 vCPUs (AMD EPYC).", "r²SCAN+rVV10 relaxation of a bare slab, 2 runs (108 atoms): 166 to 194 s each on 16 vCPUs (AMD EPYC, Intel Xeon).", "r²SCAN+rVV10 relaxation of a bare film in the DFT code, 2 runs (40 atoms): 124 to 146 s each on 16 vCPUs (AMD EPYC).", "r²SCAN+rVV10 single point of a crystal (6 atoms): 3 s on 16 vCPUs (AMD EPYC).", "HSE06 single point of a crystal (6 atoms): 13 s on 16 vCPUs (Intel Xeon).", "r²SCAN+rVV10 single point of a joined cell (148 atoms): 106 s on 32 vCPUs (Intel Xeon)."]}